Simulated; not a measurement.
{"formula": "La3C2Br3", "space_group": "C222_1", "property": "optical response and colour of a metal", "method": {"name": "r²SCAN+rVV10", "program": "dft", "known_error": "In our tests on 21 metals, its reflectance near 633 nm missed the measured one by 4 percentage points in the median, but by 19 to 28 in copper, TiN and AuAl₂, and in an earlier test by 38 in VN."}, "notes": ["The spectrum is that of independent particles, without local fields or spin–orbit coupling. The free electrons' damping isn't calculated, but taken as 0.1 eV. The transitions between bands are smeared by 0.1 eV, and their lifetimes, which would smooth peaks and dips, are left out.", "A reflectance is a flat surface's at normal incidence, and the colour is that of its mirror reflection in daylight. They and ε are means over polarisations. The film is free-standing and has that mean ε, and the sunlight is AM1.5G. The sphere is far smaller than the wavelength, and a value for a range is a mean over photon energy.", "r²SCAN+rVV10 misplaces the f levels of La, so the transitions from or to them are unreliable."], "caution": "Some of these results are doubtful; see the notes after them.", "structure": {"cell": {"a": 11.552, "b": 17.121, "c": 17.113}, "sites": [["La", "4b", 0, 0.1226, 0.25], ["La", "4b", 0, 0.3362, 0.25], ["La", "8c", 0.0115, 0.3726, 0.5034], ["La", "8c", 0.0337, 0.1426, 0.0163], ["La", "8c", 0.2177, 0.2665, 0.3954], ["La", "8c", 0.2354, 0.2553, 0.1252], ["La", "8c", 0.239, 0.4856, 0.6062], ["C", "8c", 0.007, 0.2195, 0.1504], ["C", "8c", 0.0057, 0.279, 0.0948], ["C", "8c", 0.2391, 0.4016, 0.4756], ["C", "8c", 0.2426, 0.3426, 0.5318], ["Br", "8c", 0.0032, 0.0079, 0.6168], ["Br", "8c", 0.0114, 0.243, 0.8677], ["Br", "8c", 0.0214, 0.4948, 0.1335], ["Br", "8c", 0.2321, 0.3679, 0.7592], ["Br", "8c", 0.2371, 0.117, 0.4966], ["Br", "8c", 0.2451, 0.1146, 0.7581]], "relaxed_in": "r²SCAN+rVV10", "starting_structure": "a measured one from the Crystallography Open Database"}, "values": {"unscreened_plasma_energy_of_free_electrons_eV": null, "polarisation_of_plasmon_and_onset": "none, as they are those of the mean ε", "lowest_plasmon_eV": null, "interband_onset_eV": null, "reflectance_percent": {"450 nm": 22, "550 nm": 32, "633 nm": 32, "650 nm": 31}, "permittivity_at_633_nm": {"ε1": 6.2, "ε2": 7.8}, "interband_ε2": {"0.5 eV": 4.5, "0.75 eV": 5.9, "1 eV": 8.6, "1.25 eV": 8.7, "1.5 eV": 7.5, "2 eV": 8.0, "3 eV": 3.7, "5 eV": 2.9}, "colour_CIELAB": {"L*": 63, "a*": -4, "b*": 14, "C*": 14}, "sunlight_absorbed_by_an_opaque_piece_percent": 70, "daylight_through_a_10_nm_film_percent": 49, "width_of_hyperbolic_range_eV": 0.0, "absorption_of_a_small_sphere_in_water_um2_per_um3": {"400 to 700 nm": 19, "700 to 1350 nm": 6.1}, "mean_interband_ε2_from_800_to_2500_nm": 7.3}, "ground_state": {"method": "r²SCAN+rVV10", "program": "dft", "energy_above_hull_meV_per_atom": 0, "magnetic_order": "none"}, "notes_on_the_results": {"notes": ["In this method it is a semimetal, whose few free carriers depend on how the Fermi level is smeared. Their plasma energy comes out about 0.4 eV (0.3 along a, 0.4 along b and 0.4 along c), which is too rough to count as a value, and the plasmon gets none either.", "Up to 8 eV, the mean ε₂ of the transitions between bands has local peaks of 8.8 at 1.2 eV and 8.3 at 2.1 eV. It is already over 1 at 0.3 eV, the lowest energy that is looked at, so no onset is given.", "At 633 nm, depending on the polarisation, it reflects 30% along a, 34% along b and 31% along c, a contrast of 4 points.", "Between 0.5 and 5 eV, a small sphere of it in water absorbs with its most prominent peak at 2.61 eV, where its cross-section for each volume is 25 μm² per μm³ and ε is 1.4 + 5.6i for the polarisation that absorbs most. The sphere's plasmon needs ε₁ near −3.5 and a small ε₂.", "The remaining notes are on the crystal's structure and ground state.", "The ground state's bands, in r²SCAN+rVV10, touch or overlap only slightly, and that functional can close a real gap."]}, "run_times": {"this_property": ["r²SCAN+rVV10 single point with independent-particle optics (64 atoms, 48 k-points, 24-point k-mesh for the optics, 996 bands, k·p interpolation between the k-points): 11 min on 16 vCPUs (AMD EPYC)."]}}